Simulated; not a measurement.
{"formula": "SrLaAu2", "space_group": "Amm2", "property": "plasma frequency and Fermi velocity", "method": {"name": "r²SCAN", "program": "The DFT code and BoltzTraP2 26.3.1", "known_error": "In our tests on 28 metals, its plasma frequencies missed the measured ones by 13% in the median and were mostly too high, most of all in the magnets Fe and FeSn, at 1.7 and 2.6 times the measured."}, "notes": ["BoltzTraP2 interpolated the bands from 318 irreducible k-points. The sums over the Fermi surface are at 300 K, without spin–orbit coupling. The plasma frequency is Drude's, unscreened. All electrons are taken to have one mean free path λ, which isn't calculated. Correlations that make electrons heavier are left out."], "caution": "The crystal's structure or ground state is in some doubt; see the notes after the results.", "values": {"plasma_frequency_eV": 3.99, "rms_fermi_velocity_1e5_m_per_s": 5.15, "resistivity_times_mean_free_path_1e-16_ohm_m2": 16.7, "lowest_plasma_frequency_eV": 2.86, "highest_plasma_frequency_eV": 4.85, "resistivity_times_mean_free_path_along_best_axis_1e-16_ohm_m2": 11.5, "resistivity_times_mean_free_path_along_worst_axis_1e-16_ohm_m2": 31.3}, "structure": {"cell": {"a": 4.868, "b": 4.095, "c": 11.373}, "sites": [["Sr", "2a", 0, 0, 0], ["La", "2b", 0.5, 0, 0.2703], ["Au", "2a", 0, 0, 0.7235], ["Au", "2b", 0.5, 0, 0.5551]], "relaxed_in": "r²SCAN", "starting_structure": "a calculated one from the Alexandria database"}, "ground_state": {"method": "r²SCAN", "program": "dft", "energy_above_hull_meV_per_atom": 23, "magnetic_order": "none"}, "notes_on_the_results": {"notes": ["The plasma frequency is 4.85 eV along a, 4.02 along b and 2.86 along c, with a root mean square of 3.99. On their own k-mesh, these sums have 0.65 states per eV and atom at the Fermi level.", "The resistivity times λ is 11.5 × 10⁻¹⁶ Ω m² along a, 16.6 along b and 31.3 along c, with a harmonic mean of 16.7.", "The remaining notes are on the crystal's structure and ground state.", "Learned potentials relaxed some other structures of this formula and put them higher, and DFT didn't calculate them, so one may still be lower."]}, "run_times": {"this_property": ["r²SCAN single point with band energies, 3 runs (4 atoms, 420 k-points): from 19 s (bands at 125 k-points) to 40 s (bands at 320 k-points) on 4 vCPUs (AMD EPYC), summing to 81 s.", "BoltzTraP2, band interpolation and Boltzmann transport, 2 runs (4 atoms, 4 bands): 4 s (125 irreducible k-points) and 5 s (318 irreducible k-points) on 4 vCPUs (Intel Xeon).", "Together these used 6.0 vCPU-minutes."]}}